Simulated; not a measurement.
{"guest": "S", "face": "δ-Ni₂Si(100)", "about": "S in place of Si, from the face inwards. That bears on whether it gathers at the face of a growing film of Ni2Si, or is buried in it. The face was cut from the crystal with a = 5.02, b = 3.71, c = 7.04 Å, with Ni outermost.", "method": "Plane-wave PAW DFT in VASP 6.6.1, with its usual datasets at 450 eV. rev-vdW-DF2 made the structures, from the proposals of the learned potential PET-MAD. RPBE, BEEF-vdW and r²SCAN+rVV10 are single points on those, with all lengths scaled to each one's own lattice. The face is an ideal one, in a small cell with no other defect, and energies are electronic unless they say otherwise. The slab is Ni40Si20, 11.9 Å thick with its lowest 24 atoms held, in a cell of 0.52 nm² by 25.6 Å. Its k-mesh is 3×3 for structures and 4×5 shifted for energies, which are extrapolated from a Gaussian smearing of 0.2 eV, and have a dipole correction. The slab's runs have no spin, and each state was tested for a magnet from one start in rev-vdW-DF2. As the clean slab relaxed, an atom moved by 0.44 Å from the ideal cut. Against rev-vdW-DF2's, lengths are +1.2% in RPBE, +0.7% in BEEF-vdW, -0.9% in r²SCAN+rVV10. The guest is counted from H2S less H2, in the gas, and the atom that it replaces from solid Si, which needn't be in equilibrium with this compound.", "search": "One Si atom was replaced in each of 3 of its planes. At each site, PET-MAD relaxed 32 starts up to 1.5 Å off the site, and DFT the lowest one or two that stayed within 2.4 Å of it and left the other atoms on theirs. Any structure in which whole planes of the film had slid was set aside, even if lower, since these values are for the unfaulted film. The guest may be lower between the atoms, on top of the face, or where a neighbour has filled the site, none of which is sought here, and nor is any barrier.", "known_errors": ["Our check against measurements, mostly quoted ones, had only lone atoms in pure metals, with no halogen and only two on a lattice site. It added the interstitials' zero-point energies. For the deepest H's energy against the enthalpy of solution in the bulk, in 14 cases (H), rev-vdW-DF2 was off by a mean 0.11 eV (24% of their mean size), and by 21% in the changes between them, which met our mark. The first figure is 42% in RPBE, 52% in BEEF-vdW and 23% in r²SCAN+rVV10. For the face's state against the deepest, beside the enthalpy of segregation, in 15 cases (C, S, Si and H), rev-vdW-DF2 was off by a mean 0.29 eV (23% of their mean size), and by 56% in the changes between them, which missed our mark. The first figure is 25% in RPBE, 25% in BEEF-vdW and 30% in r²SCAN+rVV10. Those on a lattice site were off by 0.70 eV (50%) and 0.75 eV (79%), against measurements that we had marked beforehand as weak.", "In random samples, the differences between a case's states and tops moved by a mean 0.01 eV (1% of their mean size) and at most 0.10 eV, in 174 cases, with two more k-points each way in rev-vdW-DF2. Lone atoms' formation energies then moved by a mean 0.01 eV (1% of their mean size) and at most 0.14 eV, in 171 cases. The Bader charges' grid wasn't tested.", "Our DFT code, a second code with its own datasets, differed on the energies between states and tops by a mean 0.02 eV (1% of their mean size) and at most 0.14 eV, in 122 cases, and in r²SCAN+rVV10 by a mean 0.02 eV (1% of their mean size) and at most 0.15 eV, in 122 cases. It didn't repeat the formation energies.", "On lattice sites, a larger slab moved those differences in rev-vdW-DF2 by a mean 0.11 eV (13% of their mean size) and at most 0.53 eV, in 18 cases, and the formation energies by a mean 0.09 eV (5% of their mean size) and at most 0.59 eV, in 20 cases.", "Between the atoms, a larger slab moved those differences in rev-vdW-DF2 by a mean 0.08 eV (4% of their mean size) and at most 0.37 eV, in 9 cases, and the formation energies by a mean 0.05 eV (4% of their mean size) and at most 0.20 eV, in 9 cases.", "With three times the starts, on the same potential, 1 of 119 states and 1 of 15 tops were new or over 0.05 eV lower."], "sites": [{"site_under_the_outermost_atoms_Å": 0.6, "the_guest_lies": "beside or over the vacancy, rather than in it", "formation_energy_eV": {"rev-vdW-DF2": -0.64, "RPBE": -0.11, "BEEF-vdW": -0.45, "r²SCAN+rVV10": -0.72, "range": "0.61 eV, 127% of their mean size", "signs": "agree"}, "energy_over_that_at_3.5_Å_eV": {"rev-vdW-DF2": -2.06, "RPBE": -2.16, "BEEF-vdW": -2.17, "r²SCAN+rVV10": -2.34, "range": "0.28 eV, 13% of their mean size", "signs": "agree"}, "in_rev-vdW-DF2": {"move_off_the_site_Å": 0.91, "height_over_the_clean_face's_outermost_atoms_Å": 0.3, "nearest_neighbours_Å": {"Ni": [2.17, 2.17, 2.28, 2.28]}, "bader_charge_e": -0.56, "largest_move_of_a_film_atom_Å": 0.27, "it_and_its_neighbours_Å": "S 0.00 0.00 0.30; Ni -0.13 -2.14 -0.04; Ni -1.84 1.10 -0.04; Ni 1.91 -0.80 -0.66; Ni 0.41 2.03 -0.66"}}, {"site_under_the_outermost_atoms_Å": 3.1, "the_guest_lies": "in the site", "formation_energy_eV": {"rev-vdW-DF2": 1.33, "RPBE": 1.97, "BEEF-vdW": 1.65, "r²SCAN+rVV10": 1.54, "range": "0.64 eV, 39% of their mean size", "signs": "agree"}, "energy_over_that_at_3.5_Å_eV": {"rev-vdW-DF2": -0.09, "RPBE": -0.07, "BEEF-vdW": -0.07, "r²SCAN+rVV10": -0.07, "range": "0.02 eV, of values near zero", "signs": "agree"}, "in_rev-vdW-DF2": {"move_off_the_site_Å": 0.17, "height_over_the_clean_face's_outermost_atoms_Å": -2.95, "nearest_neighbours_Å": {"Ni": [2.24, 2.27, 2.27, 2.29, 2.29, 2.3, 2.35, 2.36]}, "bader_charge_e": -0.55, "largest_move_of_a_film_atom_Å": 0.18, "it_and_its_neighbours_Å": "S 0.00 0.00 -2.95; Ni -1.91 -1.01 -2.36; Ni -1.80 1.12 -3.76; Ni -0.09 -2.12 -3.76; Ni -0.16 2.00 -1.86; Ni 1.56 -1.26 -1.86; Ni 2.03 1.07 -2.96; Ni -0.18 -0.09 -5.30; Ni -0.28 -0.15 -0.61"}}, {"site_under_the_outermost_atoms_Å": 3.5, "the_guest_lies": "in the site", "formation_energy_eV": {"rev-vdW-DF2": 1.42, "RPBE": 2.05, "BEEF-vdW": 1.72, "r²SCAN+rVV10": 1.61, "range": "0.63 eV, 37% of their mean size", "signs": "agree"}, "in_rev-vdW-DF2": {"move_off_the_site_Å": 0.41, "height_over_the_clean_face's_outermost_atoms_Å": -3.18, "nearest_neighbours_Å": {"Ni": [2.16, 2.2, 2.28, 2.28, 2.36, 2.36, 2.46, 2.47]}, "bader_charge_e": -0.57, "largest_move_of_a_film_atom_Å": 0.47, "it_and_its_neighbours_Å": "S 0.00 0.00 -3.18; Ni -0.54 -0.28 -1.11; Ni 1.88 0.99 -3.74; Ni -2.08 0.90 -2.95; Ni -0.44 -2.23 -2.95; Ni 0.04 2.22 -2.36; Ni 1.85 -1.22 -2.36; Ni -0.50 1.76 -4.83; Ni 1.17 -1.41 -4.83"}}], "doubts": ["Some of these results are doubtful; see the notes after them."], "notes_on_the_results": {"doubts": ["The clean slab may be a magnet, as its test with spin gave no usable energy."]}, "run_times": ["rev-vdW-DF2 single points on a crystal at several volumes in VASP, 2 runs (2 to 12 atoms): 395 to 1,033 s each on 16 vCPUs (AMD EPYC).", "RPBE single points on a crystal at several volumes in VASP, 2 runs (2 to 12 atoms): 23 to 621 s each on 16 vCPUs (AMD EPYC).", "BEEF-vdW single points on a crystal at several volumes in VASP, 2 runs (2 to 12 atoms): 395 to 1,097 s each on 16 vCPUs (AMD EPYC).", "r²SCAN+rVV10 single points on a crystal at several volumes in VASP, 2 runs (2 to 12 atoms): 367 to 1,146 s each on 16 vCPUs (AMD EPYC).", "a search with the learned potential PET-MAD, 4 runs (60 atoms): 59 to 100 s each on 16 vCPUs (AMD EPYC).", "rev-vdW-DF2 relaxation of a slab in VASP, with the learned potential PET-MAD choosing the steps, 5 runs (60 atoms): 637 to 1,276 s each on 16 vCPUs (AMD EPYC, Intel Xeon).", "rev-vdW-DF2 single point on a slab in VASP, with Bader's charges by critic2, 4 runs (60 atoms): 460 to 1,080 s each on 16 vCPUs (AMD EPYC, Intel Xeon).", "RPBE, BEEF-vdW and r²SCAN+rVV10 single points on a slab in VASP, 4 runs (60 atoms): 3,098 to 3,473 s each on 16 vCPUs (AMD EPYC, Intel Xeon).", "rev-vdW-DF2 test for spin in VASP, 4 runs (60 atoms): 3,089 to 9,608 s each on 16 vCPUs (AMD EPYC).", "rev-vdW-DF2 relaxation of a molecule, and its single points in four functionals, in VASP, 2 runs (2 to 3 atoms): 132 to 206 s each on 16 vCPUs (AMD EPYC)."]}